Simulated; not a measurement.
{"material": "AuPb₂ on 4H-SiC(000-1)", "family": "contacts to silicon carbide", "design": {"semiconductor": "4H-SiC", "face": "(000-1)", "contact": "AuPb2"}, "name": "AuPb₂ on 4H-SiC(000-1)", "semiconductor": "4H-SiC", "semiconductor_face": "(000-1)", "contact": "AuPb2", "contact_structure": "relaxed from COD 9009123", "contact_space_group": "I4/mcm", "spin": "none, so any magnetic order is left out", "terminating_element": null, "segregated_element": null, "method": "Periodic cells of alternating semiconductor and contact, each with two interfaces and its own orientation of the contact, which takes the strain. The learned potential PET-MAD chose each cell's endings and arrangement. Our DFT code then relaxed all but the semiconductor's middle in r²SCAN (PAW, 480 eV). That build's own runs of the bulk crystals set its energies and levels against tables of the crystals' lattices, energies of formation and HSE06 band edges. Those tables and the comparison with measurements were made beforehand, with older builds of our DFT code. The potential searched cell 2 twice, on slabs with 6 and with 12 Å of the contact, and the first structure was kept unless the second was over 0.02 J/m² lower by that potential. A barrier joins r²SCAN's Fermi level to the bulk's HSE06 band edges through the electrostatic potential in that middle, with spin–orbit coupling in the valence edge. It is the named face's, and the interface energy is the mean of that face's and the opposite one's. The interface energy is against the bulk semiconductor and the strained contact, whose strain energy is the learned potential's, at the chemical potentials given, which are in the middle of any range that is left free, and against the pure element for any added atoms. That with no reservoir has each cell at the potentials that favour it least, of those that the two crystals allow. A relaxation has settled once its forces are under 0.12 eV/Å and the next step promises under 0.03 eV, or once they are under 0.35 eV/Å and two steps have gained under 0.03 eV.", "check_against_measurements": {"summary": "This method failed its comparison with measurements on such contacts. Against 8 published barriers of cleanly laid or reacted contacts on bare 6H-SiC, it was 0.39 eV off (root mean square), and 0.18 eV too high on average. Seven more, on oxygen-covered 3C-SiC, were 0.71 eV too low. Over all 15, the difference between two contacts was 0.51 eV off, which is worse than the 0.41 eV of predicting none, and had the right sign in only 12 of 23 pairs that differ by 0.2 eV or more. Most compounds, and interface energies, are unchecked. The calculated gaps are 0.11 to 0.14 eV under the measured ones in Hara's thesis (Kyoto University). So these values are this method's, and aren't known to be a real contact's.", "properties": {}}, "notes": ["on this polar face the barrier is rough, as the potential's slope in the semiconductor's middle is followed in a straight line to the face", "every interface is clean and at 0 K; the search lets the outer 3 to 4 Å of each crystal mix, which for a reactive metal can take up most or all of the contact, as that may be only 11 Å thick", "the search is short and can miss the lowest arrangement, and the barriers have no image lowering or band bending", "the k-mesh is shifted to leave out the zone's centre, so states at a band's very edge aren't sampled; a negative barrier means that the Fermi level lies in the band, and its size is rough", "VASP supplied the band edges' small steps from the k-mesh to the true extrema, and the spin–orbit shift", "the search could add or remove outer atoms, so the element that meets the contact needn't be the one that usually ends this face"], "electron_barrier_eV": 1.59, "hole_barrier_eV": 1.54, "hse06_band_gap_eV": 3.14, "interface_energy_J_per_m2": 1.76, "interface_energy_with_no_reservoir_J_per_m2": 2.1, "values_are": "means over the cells", "cells_without_a_result": 0, "barrier_standard_error_eV": 0.34, "barrier_standard_error_is": "from these cells' scatter", "chemical_potentials_against_the_elements_eV": {"Si": -0.36, "C": -0.36, "Au": -0.12, "Pb": -0.06}, "cells": [{"contact_face": "(110)", "contact_strains_percent": [6.9, 1.9], "area_angstrom2": 32.8, "formula": "C32Au8Pb14Si35", "electron_barrier_eV": 1.93, "hole_barrier_eV": 1.2, "interface_energy_J_per_m2": 1.63, "rough_electron_barrier_at_the_opposite_face_eV": 1.74, "k_mesh": [6, 6, 1], "largest_force_eV_per_angstrom": 0.052, "relaxation_settled": true, "thickest_mixed_layer_angstrom": 0.0, "contact_atoms": 22, "contact_atoms_over_3.6_angstrom_from_the_semiconductors": 15, "structure_from_the_learned_potential": {"lattice_angstrom": [[6.152, 0.0, 0.0], [3.076, 5.327, 0.0], [-2.849, 1.307, 40.518]], "species": ["Pb", "Pb", "Pb", "Au", "Au", "Au", "Si", "Si", "Si", "Si", "C", "C", "C", "C", "Si", "Si", "Si", "Si", "C", "C", "C", "C", "Si", "Si", "Si", "Si", "C", "C", "C", "C", "Si", "Si", "Si", "Si", "C", "C", "C", "C", "Si", "Si", "Si", "Si", "C", "C", "C", "C", "Si", "Si", "Si", "Si", "C", "C", "C", "C", "Si", "Si", "Si", "Si", "C", "C", "C", "C", "Si", "Si", "Si", "Si", "C", "C", "C", "C", "Si", "Si", "Si", "Pb", "Au", "Pb", "Pb", "Pb", "Au", "Au", "Pb", "Pb", "Pb", "Pb", "Au", "Au", "Pb", "Pb", "Pb"], "cartesian_positions_angstrom": [[7.73, 4.463, -15.247], [1.483, 0.852, -15.253], [4.606, 2.67, -13.133], [1.535, 2.668, -12.863], [-0.006, 0.014, -12.812], [6.146, 5.332, -12.862], [1.541, 2.666, -10.418], [3.08, 5.332, -10.396], [6.154, 5.332, -10.417], [4.616, 2.668, -10.381], [1.543, 0.892, -9.768], [3.075, 3.554, -9.762], [6.157, 3.557, -9.767], [4.614, 0.889, -9.762], [1.54, 0.891, -7.879], [3.076, 3.554, -7.872], [6.154, 3.555, -7.876], [4.614, 0.89, -7.873], [4.615, 4.443, -7.254], [6.153, 1.778, -7.255], [3.076, 1.778, -7.252], [7.69, 4.442, -7.249], [3.076, 1.778, -5.356], [4.614, 4.441, -5.356], [6.152, 1.778, -5.357], [7.69, 4.441, -5.354], [4.614, 0.89, -4.722], [6.152, 3.553, -4.722], [1.538, 0.89, -4.723], [3.076, 3.553, -4.722], [4.614, 0.888, -2.832], [6.152, 3.552, -2.832], [1.538, 0.888, -2.832], [3.076, 3.552, -2.832], [0.0, 0.0, -2.209], [7.69, 2.664, -2.209], [6.152, 5.327, -2.209], [4.614, 2.664, -2.209], [0.0, 0.0, -0.315], [7.69, 2.664, -0.315], [6.152, 5.327, -0.315], [4.614, 2.664, -0.315], [4.614, 0.888, 0.315], [6.152, 3.552, 0.315], [1.538, 0.888, 0.315], [3.076, 3.552, 0.315], [4.614, 0.888, 2.203], [6.152, 3.552, 2.203], [1.538, 0.888, 2.203], [3.076, 3.552, 2.203], [3.076, 1.776, 2.826], [4.614, 4.44, 2.826], [6.152, 1.776, 2.826], [7.69, 4.44, 2.826], [3.076, 1.766, 4.72], [4.62, 4.442, 4.721], [6.151, 1.777, 4.731], [7.683, 4.443, 4.721], [4.615, 0.888, 5.366], [6.151, 3.552, 5.368], [1.536, 0.888, 5.365], [3.075, 3.548, 5.317], [3.074, 3.541, 7.184], [1.553, 0.874, 7.276], [4.596, 0.875, 7.276], [6.15, 3.574, 7.28], [3.074, 5.3, 7.848], [3.075, 0.003, 7.875], [4.6, 2.668, 7.858], [1.547, 2.667, 7.857], [3.078, 4.941, 9.7], [1.824, 2.841, 9.718], [4.328, 2.846, 9.72], [3.09, 0.104, 10.371], [6.147, 1.708, 10.927], [3.157, 4.96, 13.174], [6.386, 3.276, 13.328], [3.178, 1.421, 14.501], [6.036, 1.372, 15.617], [4.839, 4.278, 15.704], [7.861, 4.019, 16.378], [4.542, 2.391, 18.057], [1.692, 0.797, 18.06], [7.612, 4.453, 19.658], [4.461, 4.233, 20.428], [6.315, 1.749, 20.474], [3.031, 1.771, 21.681], [2.901, 5.242, 22.78], [6.197, 3.626, 22.776]]}, "structure_relaxed_in_r2scan": {"lattice_angstrom": [[6.152, 0.0, 0.0], [3.076, 5.327, 0.0], [-2.882, 1.316, 40.518]], "species": ["Pb", "Pb", "Pb", "Au", "Au", "Au", "Si", "Si", "Si", "Si", "C", "C", "C", "C", "Si", "Si", "Si", "Si", "C", "C", "C", "C", "Si", "Si", "Si", "Si", "C", "C", "C", "C", "Si", "Si", "Si", "Si", "C", "C", "C", "C", "Si", "Si", "Si", "Si", "C", "C", "C", "C", "Si", "Si", "Si", "Si", "C", "C", "C", "C", "Si", "Si", "Si", "Si", "C", "C", "C", "C", "Si", "Si", "Si", "Si", "C", "C", "C", "C", "Si", "Si", "Si", "Pb", "Au", "Pb", "Pb", "Pb", "Au", "Au", "Pb", "Pb", "Pb", "Pb", "Au", "Au", "Pb", "Pb", "Pb"], "cartesian_positions_angstrom": [[7.702, 4.454, -15.206], [1.512, 0.901, -15.246], [4.618, 2.65, -13.148], [1.531, 2.667, -12.826], [0.015, -0.003, -12.782], [6.137, 5.345, -12.827], [1.534, 2.666, -10.404], [3.077, 5.33, -10.377], [6.15, 5.33, -10.402], [4.615, 2.666, -10.399], [1.539, 0.892, -9.768], [3.071, 3.553, -9.767], [6.154, 3.557, -9.768], [4.613, 0.886, -9.766], [1.538, 0.89, -7.871], [3.073, 3.554, -7.872], [6.153, 3.555, -7.875], [4.614, 0.887, -7.872], [4.614, 4.441, -7.251], [6.152, 1.778, -7.251], [3.076, 1.777, -7.252], [7.689, 4.441, -7.244], [3.076, 1.777, -5.354], [4.613, 4.44, -5.354], [6.151, 1.777, -5.353], [7.689, 4.44, -5.351], [4.613, 0.889, -4.722], [6.151, 3.552, -4.722], [1.538, 0.889, -4.723], [3.076, 3.552, -4.722], [4.614, 0.888, -2.832], [6.152, 3.552, -2.832], [1.538, 0.888, -2.832], [3.076, 3.552, -2.832], [0.0, 0.0, -2.209], [7.69, 2.664, -2.209], [6.152, 5.327, -2.209], [4.614, 2.664, -2.209], [0.0, 0.0, -0.315], [7.69, 2.664, -0.315], [6.152, 5.327, -0.315], [4.614, 2.664, -0.315], [4.614, 0.888, 0.315], [6.152, 3.552, 0.315], [1.538, 0.888, 0.315], [3.076, 3.552, 0.315], [4.614, 0.888, 2.203], [6.152, 3.552, 2.203], [1.538, 0.888, 2.203], [3.076, 3.552, 2.203], [3.076, 1.776, 2.826], [4.614, 4.44, 2.826], [6.152, 1.776, 2.826], [7.69, 4.44, 2.826], [3.076, 1.767, 4.719], [4.621, 4.443, 4.719], [6.152, 1.776, 4.732], [7.683, 4.443, 4.719], [4.615, 0.888, 5.366], [6.152, 3.552, 5.366], [1.537, 0.888, 5.365], [3.076, 3.55, 5.312], [3.077, 3.546, 7.165], [1.554, 0.877, 7.272], [4.597, 0.878, 7.272], [6.153, 3.572, 7.275], [3.075, 5.303, 7.847], [3.076, 0.004, 7.882], [4.6, 2.672, 7.851], [1.554, 2.671, 7.85], [3.082, 4.941, 9.698], [1.834, 2.84, 9.711], [4.329, 2.848, 9.715], [3.08, 0.074, 10.348], [6.157, 1.722, 10.896], [3.172, 4.988, 13.208], [6.321, 3.28, 13.345], [3.212, 1.434, 14.526], [6.077, 1.37, 15.646], [4.802, 4.248, 15.706], [7.838, 4.025, 16.36], [4.569, 2.405, 18.053], [1.692, 0.761, 18.053], [7.609, 4.438, 19.639], [4.421, 4.208, 20.431], [6.345, 1.747, 20.444], [3.028, 1.766, 21.705], [2.929, 5.296, 22.769], [6.169, 3.61, 22.742]]}}, {"contact_face": "(112)", "contact_strains_percent": [3.0, 1.9], "area_angstrom2": 65.5, "formula": "C64Au14Pb22Si72", "electron_barrier_eV": 1.25, "hole_barrier_eV": 1.88, "interface_energy_J_per_m2": 1.88, "rough_electron_barrier_at_the_opposite_face_eV": 1.54, "k_mesh": [4, 4, 1], "largest_force_eV_per_angstrom": 0.049, "relaxation_settled": true, "thickest_mixed_layer_angstrom": 0.0, "contact_atoms": 36, "contact_atoms_over_3.6_angstrom_from_the_semiconductors": 23, "structure_from_the_learned_potential": {"lattice_angstrom": [[6.152, -0.0, 0.0], [0.0, 10.655, 0.0], [2.73, 4.987, 37.126]], "species": ["Pb", "Pb", "Pb", "Au", "Au", "Pb", "Pb", "Pb", "Pb", "Au", "Au", "Au", "Si", "Si", "Si", "Si", "Si", "Si", "Si", "Si", "C", "C", "C", "C", "C", "C", "C", "C", "Si", "Si", "Si", "Si", "Si", "Si", "Si", "Si", "C", "C", "C", "C", "C", "C", "C", "C", "Si", "Si", "Si", "Si", "Si", "Si", "Si", "Si", "C", "C", "C", "C", "C", "C", "C", "C", "Si", "Si", "Si", "Si", "Si", "Si", "Si", "Si", "C", "C", "C", "C", "C", "C", "C", "C", "Si", "Si", "Si", "Si", "Si", "Si", "Si", "Si", "C", "C", "C", "C", "C", "C", "C", "C", "Si", "Si", "Si", "Si", "Si", "Si", "Si", "Si", "C", "C", "C", "C", "C", "C", "C", "C", "Si", "Si", "Si", "Si", "Si", "Si", "Si", "Si", "C", "C", "C", "C", "C", "C", "C", "C", "Si", "Si", "Si", "Si", "Si", "Si", "Si", "Si", "C", "C", "C", "C", "C", "C", "C", "C", "Si", "Si", "Si", "Si", "Si", "Si", "Si", "Si", "Au", "Au", "Au", "Pb", "Pb", "Pb", "Pb", "Pb", "Au", "Au", "Pb", "Pb", "Pb", "Au", "Au", "Pb", "Pb", "Pb", "Pb", "Au", "Au", "Pb", "Pb", "Pb"], "cartesian_positions_angstrom": [[4.493, 0.283, -15.916], [0.164, 3.912, -15.476], [0.05, 7.188, -15.352], [3.051, 3.042, -15.322], [2.996, 8.136, -15.222], [3.315, 5.46, -13.218], [2.152, 0.051, -13.17], [4.975, 2.19, -13.055], [5.115, 9.156, -12.899], [1.748, 2.886, -12.864], [0.033, 5.322, -12.85], [1.635, 7.848, -12.829], [1.546, 2.682, -10.441], [0.004, 5.336, -10.427], [1.548, 7.982, -10.408], [3.047, 10.654, -10.41], [3.091, 5.336, -10.398], [6.135, 10.638, -10.394], [4.623, 8.029, -10.368], [4.62, 2.652, -10.365], [4.622, 6.237, -9.781], [0.004, 3.557, -9.778], [1.518, 0.904, -9.782], [3.086, 3.555, -9.773], [1.547, 6.207, -9.766], [4.594, 0.872, -9.765], [3.07, 8.887, -9.756], [0.022, 8.877, -9.729], [0.002, 3.555, -7.88], [1.541, 6.215, -7.875], [4.618, 6.225, -7.878], [1.53, 0.893, -7.88], [3.078, 3.554, -7.875], [3.075, 8.884, -7.867], [4.608, 0.882, -7.869], [0.008, 8.882, -7.852], [4.615, 4.445, -7.264], [3.071, 1.777, -7.26], [6.145, 1.779, -7.261], [1.54, 4.44, -7.258], [3.077, 7.105, -7.256], [0.005, 7.103, -7.249], [4.615, 9.766, -7.248], [1.541, 9.777, -7.248], [3.077, 7.105, -5.355], [4.613, 9.768, -5.349], [3.074, 1.778, -5.355], [4.615, 4.443, -5.358], [0.002, 7.103, -5.35], [1.54, 9.772, -5.35], [-0.002, 1.778, -5.356], [1.538, 4.44, -5.356], [4.614, 6.216, -4.724], [0.001, 8.881, -4.723], [4.612, 0.89, -4.724], [-0.0, 3.553, -4.726], [1.54, 6.215, -4.724], [3.076, 8.88, -4.722], [1.536, 0.891, -4.723], [3.077, 3.553, -4.726], [4.614, 6.215, -2.832], [0.0, 8.879, -2.832], [4.614, 0.888, -2.832], [0.0, 3.552, -2.832], [1.538, 6.215, -2.832], [3.076, 8.879, -2.832], [1.538, 0.888, -2.832], [3.076, 3.552, -2.832], [6.152, 5.327, -2.209], [1.538, 7.991, -2.209], [0.0, 0.0, -2.209], [1.538, 2.664, -2.209], [3.076, 5.327, -2.209], [4.614, 7.991, -2.209], [3.076, 10.655, -2.209], [4.614, 2.664, -2.209], [6.152, 5.327, -0.315], [1.538, 7.991, -0.315], [0.0, 0.0, -0.315], [1.538, 2.664, -0.315], [3.076, 5.327, -0.315], [4.614, 7.991, -0.315], [3.076, 10.655, -0.315], [4.614, 2.664, -0.315], [4.614, 6.215, 0.315], [0.0, 8.879, 0.315], [4.614, 0.888, 0.315], [0.0, 3.552, 0.315], [1.538, 6.215, 0.315], [3.076, 8.879, 0.315], [1.538, 0.888, 0.315], [3.076, 3.552, 0.315], [4.614, 6.215, 2.203], [0.0, 8.879, 2.203], [4.614, 0.888, 2.203], [0.0, 3.552, 2.203], [1.538, 6.215, 2.203], [3.076, 8.879, 2.203], [1.538, 0.888, 2.203], [3.076, 3.552, 2.203], [3.076, 7.103, 2.826], [4.614, 9.767, 2.826], [3.076, 1.776, 2.826], [4.614, 4.44, 2.826], [0.0, 7.103, 2.826], [1.538, 9.767, 2.826], [0.0, 1.776, 2.826], [1.538, 4.44, 2.826], [3.07, 7.108, 4.724], [4.606, 9.767, 4.729], [3.082, 1.771, 4.715], [4.618, 4.439, 4.708], [0.002, 7.102, 4.714], [1.537, 9.764, 4.717], [-0.003, 1.777, 4.722], [1.536, 4.442, 4.719], [4.614, 6.215, 5.331], [-0.003, 8.876, 5.343], [4.618, 0.886, 5.382], [-0.001, 3.555, 5.365], [1.535, 6.216, 5.374], [3.065, 8.88, 5.387], [1.539, 0.887, 5.337], [3.08, 3.55, 5.326], [4.606, 6.216, 7.199], [3.081, 3.551, 7.192], [1.537, 0.89, 7.21], [6.14, 8.874, 7.22], [-0.0, 3.558, 7.262], [1.532, 6.212, 7.276], [4.627, 0.882, 7.291], [3.054, 8.88, 7.299], [1.546, 2.671, 7.827], [4.598, 7.983, 7.85], [3.083, 5.318, 7.836], [0.026, 10.636, 7.875], [3.068, 0.015, 7.888], [6.135, 5.333, 7.881], [4.612, 2.673, 7.879], [1.508, 7.981, 7.91], [1.896, 2.554, 9.68], [4.868, 7.75, 9.71], [3.385, 5.149, 9.697], [2.774, 0.291, 9.748], [5.831, 5.503, 9.748], [0.376, 10.418, 9.75], [4.336, 2.866, 9.749], [1.118, 8.077, 9.784], [4.832, 0.809, 11.095], [0.191, 3.501, 11.135], [1.696, 6.076, 11.166], [3.313, 8.72, 11.796], [2.358, 1.669, 12.664], [4.105, 5.079, 12.894], [5.51, 10.766, 13.858], [0.982, 6.992, 14.058], [4.301, 7.8, 14.492], [4.077, 2.73, 14.792], [0.833, 3.753, 14.565], [2.434, 10.483, 15.365], [4.058, 5.338, 16.309], [2.43, 2.56, 17.083], [2.324, 7.825, 16.742], [5.564, 8.849, 17.004], [5.63, 1.608, 17.096], [0.919, 5.252, 17.685], [2.661, 10.557, 18.627], [1.183, 7.813, 19.398], [1.084, 2.736, 19.545], [4.166, 3.597, 19.518], [4.257, 6.875, 19.442], [5.729, 10.597, 20.168]]}, "structure_relaxed_in_r2scan": {"lattice_angstrom": [[6.152, 0.0, 0.0], [0.0, 10.655, 0.0], [2.482, 4.881, 36.972]], "species": ["Pb", "Pb", "Pb", "Au", "Au", "Pb", "Pb", "Pb", "Pb", "Au", "Au", "Au", "Si", "Si", "Si", "Si", "Si", "Si", "Si", "Si", "C", "C", "C", "C", "C", "C", "C", "C", "Si", "Si", "Si", "Si", "Si", "Si", "Si", "Si", "C", "C", "C", "C", "C", "C", "C", "C", "Si", "Si", "Si", "Si", "Si", "Si", "Si", "Si", "C", "C", "C", "C", "C", "C", "C", "C", "Si", "Si", "Si", "Si", "Si", "Si", "Si", "Si", "C", "C", "C", "C", "C", "C", "C", "C", "Si", "Si", "Si", "Si", "Si", "Si", "Si", "Si", "C", "C", "C", "C", "C", "C", "C", "C", "Si", "Si", "Si", "Si", "Si", "Si", "Si", "Si", "C", "C", "C", "C", "C", "C", "C", "C", "Si", "Si", "Si", "Si", "Si", "Si", "Si", "Si", "C", "C", "C", "C", "C", "C", "C", "C", "Si", "Si", "Si", "Si", "Si", "Si", "Si", "Si", "C", "C", "C", "C", "C", "C", "C", "C", "Si", "Si", "Si", "Si", "Si", "Si", "Si", "Si", "Au", "Au", "Au", "Pb", "Pb", "Pb", "Pb", "Pb", "Au", "Au", "Pb", "Pb", "Pb", "Au", "Au", "Pb", "Pb", "Pb", "Pb", "Au", "Au", "Pb", "Pb", "Pb"], "cartesian_positions_angstrom": [[4.93, 0.321, -15.775], [0.263, 3.926, -15.41], [0.284, 7.205, -15.335], [3.148, 3.0, -15.212], [2.97, 8.719, -15.164], [3.394, 5.539, -13.196], [2.037, 0.069, -13.149], [4.95, 2.025, -12.987], [5.053, 9.102, -12.878], [1.754, 2.941, -12.822], [0.062, 5.285, -12.801], [1.642, 7.851, -12.8], [1.54, 2.69, -10.44], [0.004, 5.329, -10.415], [1.557, 7.975, -10.412], [3.057, 10.646, -10.416], [3.092, 5.327, -10.398], [6.139, 10.643, -10.394], [4.614, 8.022, -10.373], [4.616, 2.651, -10.352], [4.623, 6.233, -9.781], [-0.0, 3.556, -9.765], [1.524, 0.909, -9.795], [3.081, 3.554, -9.766], [1.545, 6.202, -9.768], [4.599, 0.87, -9.762], [3.069, 8.887, -9.745], [0.026, 8.874, -9.745], [-0.001, 3.554, -7.876], [1.541, 6.211, -7.879], [4.616, 6.225, -7.88], [1.53, 0.897, -7.887], [3.078, 3.555, -7.874], [3.074, 8.886, -7.866], [4.608, 0.877, -7.867], [0.012, 8.881, -7.864], [4.615, 4.448, -7.252], [3.073, 1.777, -7.253], [6.144, 1.778, -7.252], [1.539, 4.439, -7.248], [3.075, 7.107, -7.249], [0.006, 7.104, -7.247], [4.618, 9.764, -7.239], [1.541, 9.781, -7.242], [3.076, 7.104, -5.355], [4.616, 9.767, -5.349], [3.074, 1.777, -5.356], [4.614, 4.444, -5.356], [0.002, 7.103, -5.354], [1.54, 9.773, -5.351], [-0.001, 1.778, -5.356], [1.538, 4.44, -5.355], [4.615, 6.217, -4.719], [0.003, 8.879, -4.719], [4.613, 0.889, -4.721], [-0.001, 3.553, -4.721], [1.539, 6.214, -4.72], [3.076, 8.879, -4.719], [1.537, 0.891, -4.719], [3.078, 3.552, -4.722], [4.614, 6.215, -2.832], [0.0, 8.879, -2.832], [4.614, 0.888, -2.832], [0.0, 3.552, -2.832], [1.538, 6.215, -2.832], [3.076, 8.879, -2.832], [1.538, 0.888, -2.832], [3.076, 3.552, -2.832], [6.152, 5.327, -2.209], [1.538, 7.991, -2.209], [0.0, 0.0, -2.209], [1.538, 2.664, -2.209], [3.076, 5.327, -2.209], [4.614, 7.991, -2.209], [3.076, 10.655, -2.209], [4.614, 2.664, -2.209], [6.152, 5.327, -0.315], [1.538, 7.991, -0.315], [0.0, 0.0, -0.315], [1.538, 2.664, -0.315], [3.076, 5.327, -0.315], [4.614, 7.991, -0.315], [3.076, 10.655, -0.315], [4.614, 2.664, -0.315], [4.614, 6.215, 0.315], [0.0, 8.879, 0.315], [4.614, 0.888, 0.315], [0.0, 3.552, 0.315], [1.538, 6.215, 0.315], [3.076, 8.879, 0.315], [1.538, 0.888, 0.315], [3.076, 3.552, 0.315], [4.614, 6.215, 2.203], [0.0, 8.879, 2.203], [4.614, 0.888, 2.203], [0.0, 3.552, 2.203], [1.538, 6.215, 2.203], [3.076, 8.879, 2.203], [1.538, 0.888, 2.203], [3.076, 3.552, 2.203], [3.076, 7.103, 2.826], [4.614, 9.767, 2.826], [3.076, 1.776, 2.826], [4.614, 4.44, 2.826], [0.0, 7.103, 2.826], [1.538, 9.767, 2.826], [0.0, 1.776, 2.826], [1.538, 4.44, 2.826], [3.073, 7.106, 4.725], [4.61, 9.767, 4.729], [3.082, 1.769, 4.716], [4.617, 4.435, 4.714], [0.005, 7.1, 4.716], [1.541, 9.762, 4.718], [-0.006, 1.777, 4.723], [1.532, 4.44, 4.724], [4.616, 6.212, 5.333], [0.001, 8.874, 5.341], [4.617, 0.886, 5.378], [-0.004, 3.55, 5.371], [1.539, 6.215, 5.37], [3.074, 8.877, 5.378], [1.537, 0.885, 5.33], [3.076, 3.546, 5.329], [4.616, 6.212, 7.203], [3.075, 3.545, 7.198], [1.535, 0.882, 7.2], [6.15, 8.872, 7.218], [-0.01, 3.554, 7.276], [1.536, 6.213, 7.276], [4.62, 0.885, 7.287], [3.066, 8.874, 7.289], [1.534, 2.659, 7.834], [4.613, 7.98, 7.863], [3.084, 5.316, 7.836], [0.016, 10.637, 7.867], [3.063, 0.005, 7.866], [6.143, 5.333, 7.885], [4.598, 2.669, 7.89], [1.521, 7.986, 7.902], [1.823, 2.485, 9.696], [4.911, 7.781, 9.734], [3.383, 5.161, 9.696], [2.786, 0.22, 9.73], [5.859, 5.522, 9.76], [0.33, 10.468, 9.747], [4.285, 2.852, 9.765], [1.18, 8.118, 9.782], [4.811, 0.835, 11.119], [0.176, 3.513, 11.157], [1.724, 6.065, 11.192], [3.316, 8.709, 11.846], [2.261, 1.497, 12.673], [4.078, 5.032, 12.92], [5.484, 10.77, 13.891], [0.969, 6.878, 14.141], [4.331, 7.987, 14.616], [4.05, 2.581, 14.784], [0.894, 3.72, 14.53], [2.3, 10.425, 15.41], [4.126, 5.325, 16.136], [2.314, 2.583, 17.043], [2.347, 7.698, 16.788], [5.639, 8.943, 17.048], [5.616, 1.531, 17.07], [0.872, 5.23, 17.738], [2.602, 10.544, 18.661], [1.017, 7.834, 19.386], [0.995, 2.598, 19.587], [4.036, 3.617, 19.254], [4.184, 6.836, 19.286], [5.659, 10.639, 20.292]]}}], "notes_on_the_results": {"notes": ["the search could add or remove atoms at the chemical potentials given, as if from a reservoir, and the interface energy includes what that gained; had the two crystals been their only source, with pure elements left over, the same cells would give 2.10 J/m², or less if those elements reacted in turn"]}, "run_times": ["structure search with the learned potential PET-MAD, 3 runs (89 to 167 atoms): 497 to 1,409 s each on 16 vCPUs (AMD EPYC).", "r²SCAN relaxation in our DFT code (89 atoms): 147 s on 16 vCPUs (Intel Xeon).", "r²SCAN single point in our DFT code (89 atoms): 342 s on 16 vCPUs (AMD EPYC).", "structure search with the learned potential PET-MAD (172 atoms): 1,200 s on 16 vCPUs (AMD EPYC).", "r²SCAN relaxation of a contact's cell in our DFT code (172 atoms): 257 s on 16 vCPUs (Intel Xeon).", "r²SCAN single point of a contact's cell in our DFT code (172 atoms): 255 s on 16 vCPUs (Intel Xeon).", "r²SCAN single point of the bulk semiconductor in our DFT code (8 atoms): 3 s on 16 vCPUs (AMD EPYC).", "r²SCAN single points of the bulk references in our DFT code, 5 runs (1 to 8 atoms): 4 to 10 s each on 8 vCPUs (AMD EPYC, Intel Xeon).", "r²SCAN single points of the bulk references in our DFT code (2 atoms): 4 s on 16 vCPUs (AMD EPYC)."]}